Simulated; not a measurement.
{"formula": "TlCaLaBr6", "space_group": "P-31c", "property": "effective masses", "method": {"name": "r²SCAN+rVV10 without spin–orbit coupling or phonons, as the bare bands' conductivity masses, averaged over each edge's carriers at 300 K", "program": "The DFT code and BoltzTraP2 26.3.1"}, "notes": ["A carrier's mass is the harmonic mean over directions.", "The distance to the next band is the least at one k-point, among the states within 0.1 eV of the edge.", "A density-of-states mass gives the effective density of states at 300 K, and can lie under the conductivity mass where a band isn't parabolic.", "Spin–orbit coupling on its heavy atoms can change the masses markedly.", "Values are capped at 50 mₑ. A heavier mass is only rough, and the interpolation's noise can make it far too light.", "The remaining notes are on the crystal's structure and ground state.", "Without spin–orbit coupling, the gap in r²SCAN+rVV10 of a halide of Tl or Pb is typically about 10% too narrow.", "With spin–orbit coupling a gap in r²SCAN+rVV10 is usually too narrow, so it needn't be nearer the real one than the gap without."], "caution": "Some of these results are doubtful; see the notes after them.", "values": {"electron_mass_mₑ": "over 50", "electron_masses_by_direction_mₑ": {"in the ab plane": "over 50", "along c": "over 50"}, "electron_density_of_states_mass_mₑ": 41, "effective_density_of_conduction_states_at_300_K_per_cm3": 6.6e+21, "conduction_bottom_at": "M", "distance_to_the_next_conduction_band_eV": 0.0, "hole_mass_mₑ": 0.81, "hole_masses_by_direction_mₑ": {"in the ab plane": 0.8, "along c": 0.84}, "hole_density_of_states_mass_mₑ": 0.78, "effective_density_of_valence_states_at_300_K_per_cm3": 1.7e+19, "valence_top_at": "Γ", "distance_to_the_next_valence_band_eV": 0.37}, "structure": {"cell": {"a": 7.561, "c": 13.561}, "sites": [["Tl", "2b", 0, 0, 0], ["Ca", "2c", "1/3", "2/3", 0.25], ["La", "2d", "2/3", "1/3", 0.25], ["Br", "12i", 0.006, 0.3712, 0.128]], "relaxed_in": "r²SCAN+rVV10", "starting_structure": "a calculated one from the Alexandria database"}, "ground_state": {"method": "r²SCAN+rVV10", "program": "dft", "energy_above_hull_meV_per_atom": 67, "magnetic_order": "none"}, "notes_on_the_results": {"notes": ["The conduction band comes within 0.02 eV of its bottom at Γ too.", "Electrons, whose edge lies at M: 390 mₑ in the ab plane and 520 along c, with a harmonic mean of 420. Their band comes within 0.02 eV of that edge at Γ, where the gap counts as direct. Their density-of-states mass, with all bands and valleys, is 41.1 mₑ. At the edge's own wavevector, the next band lies 0.01 eV higher. Among the states within 0.1 eV of the edge, that vertical distance falls to zero.", "HSE06 puts a band edge in another valley, so the masses may differ from these."], "on_the_method": {"known_error": "We have no test on bands as narrow as its electrons', whose masses depend strongly on the functional, and whose real carriers often hop as small polarons."}}, "run_times": {"this_property": ["r²SCAN+rVV10 single point with band energies, 6 runs (18 atoms, 18 k-points): from 10 s (bands at 81 k-points) to 80 s (bands at 320 k-points) on 16 vCPUs, summing to 2.9 min.", "r²SCAN+rVV10 single point with band energies (18 atoms, 18 k-points, bands at 1 k-point): 14 s on 4 vCPUs (Intel Xeon).", "BoltzTraP2, band interpolation and Boltzmann transport (18 atoms, 19 bands, 178 irreducible k-points): 9 s on 4 vCPUs (AMD EPYC).", "Together these used 48 vCPU-minutes."]}}